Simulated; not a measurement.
{"formula": "V4Co5As5", "space_group": "I-4", "property": "infrared spectrum", "method": {"name": "r²SCAN, from the harmonic vibrations at Γ and the Born charges", "program": "dft", "known_error": "In our tests of r²SCAN on 200 measured infrared and Raman lines of 41 crystals, half of the frequencies were within 1.6% and nine in ten within 7%, soft ones worst, but no intensity was compared with a measurement."}, "notes": ["By symmetry, the optical modes are 9A, seen in Raman spectra alone; and 10B + 10E, seen in both Raman and infrared spectra.", "Only a few kinds of bond are examined in naming a mode's motion, so it may also stretch others.", "The lines are at their harmonic, transverse frequencies. Stability away from Γ wasn't calculated. Intensities are areas, averaged over directions and for a mole of the formula as it's written. A relative one has the largest as 100, and is null where symmetry forbids the line. Brackets give the direction of the field that is absorbed. Only the main shares of the kinetic energy are given."], "caution": "Some of these results are doubtful; see the notes after them.", "structure": {"cell": {"a": 8.567, "c": 5.46}, "sites": [["V", "8g", 0.0986, 0.201, 0.2541], ["Co", "2a", 0, 0, 0], ["Co", "8g", 0.1066, 0.7109, 0.4824], ["As", "2c", 0, 0.5, 0.25], ["As", "8g", 0.0922, 0.2115, 0.7551]], "relaxed_in": "r²SCAN", "starting_structure": "a calculated one from the Open Quantum Materials Database"}, "values": {"infrared_active_lines": 20, "strongest_line_cm-1": 321, "its_intensity_km_per_mol": 2945, "total_intensity_km_per_mol": 11929, "highest_polar_longitudinal_frequency_cm-1": 380, "lines": [{"frequency_cm-1": 142, "symmetry": "B (∥ c)", "relative_intensity": 1, "raman_active": true, "kinetic_energy": "As 72%, Co 23%"}, {"frequency_cm-1": 154, "symmetry": "B (∥ c)", "relative_intensity": 0, "raman_active": true, "kinetic_energy": "As 87%"}, {"frequency_cm-1": 159, "symmetry": "E (⊥ c)", "relative_intensity": 0, "raman_active": true, "kinetic_energy": "As 66%, Co 26%"}, {"frequency_cm-1": 161, "symmetry": "A", "relative_intensity": null, "raman_active": true, "kinetic_energy": "As 51%, Co 38%"}, {"frequency_cm-1": 166, "symmetry": "A", "relative_intensity": null, "raman_active": true, "kinetic_energy": "As 74%"}, {"frequency_cm-1": 168, "symmetry": "A", "relative_intensity": null, "raman_active": true, "kinetic_energy": "As 66%, Co 17%, V 17%"}, {"frequency_cm-1": 176, "symmetry": "E (⊥ c)", "relative_intensity": 0, "raman_active": true, "kinetic_energy": "As 66%, V 19%, Co 15%"}, {"frequency_cm-1": 191, "symmetry": "E (⊥ c)", "relative_intensity": 1, "raman_active": true, "kinetic_energy": "As 63%, Co 23%"}, {"frequency_cm-1": 194, "symmetry": "B (∥ c)", "relative_intensity": 0, "raman_active": true, "kinetic_energy": "As 63%, V 26%"}, {"frequency_cm-1": 222, "symmetry": "B (∥ c)", "relative_intensity": 0, "raman_active": true, "kinetic_energy": "Co 54%, V 26%, As 20%", "motion": "stretches Co–As"}, {"frequency_cm-1": 237, "symmetry": "A", "relative_intensity": null, "raman_active": true, "kinetic_energy": "Co 48%, V 37%, As 15%"}, {"frequency_cm-1": 238, "symmetry": "A", "relative_intensity": null, "raman_active": true, "kinetic_energy": "Co 60%, As 21%, V 20%", "motion": "stretches Co–As"}, {"frequency_cm-1": 243, "symmetry": "E (⊥ c)", "relative_intensity": 0, "raman_active": true, "kinetic_energy": "As 34%, Co 34%, V 32%"}, {"frequency_cm-1": 250, "symmetry": "E (⊥ c)", "relative_intensity": 1, "raman_active": true, "kinetic_energy": "V 43%, Co 30%, As 27%"}, {"frequency_cm-1": 257, "symmetry": "B (∥ c)", "relative_intensity": 4, "raman_active": true, "kinetic_energy": "Co 65%, As 25%", "motion": "stretches Co–As"}, {"frequency_cm-1": 270, "symmetry": "E (⊥ c)", "relative_intensity": 18, "raman_active": true, "kinetic_energy": "Co 61%, V 27%"}, {"frequency_cm-1": 274, "symmetry": "B (∥ c)", "relative_intensity": 2, "raman_active": true, "kinetic_energy": "V 78%"}, {"frequency_cm-1": 282, "symmetry": "A", "relative_intensity": null, "raman_active": true, "kinetic_energy": "V 80%, Co 16%"}, {"frequency_cm-1": 287, "symmetry": "B (∥ c)", "relative_intensity": 1, "raman_active": true, "kinetic_energy": "Co 55%, As 33%", "motion": "stretches Co–As"}, {"frequency_cm-1": 287, "symmetry": "A", "relative_intensity": null, "raman_active": true, "kinetic_energy": "Co 46%, V 39%, As 15%", "motion": "stretches Co–As"}, {"frequency_cm-1": 295, "symmetry": "E (⊥ c)", "relative_intensity": 84, "raman_active": true, "kinetic_energy": "Co 50%, As 26%, V 25%", "motion": "stretches Co–As"}, {"frequency_cm-1": 301, "symmetry": "B (∥ c)", "relative_intensity": 13, "raman_active": true, "kinetic_energy": "Co 49%, V 37%", "motion": "stretches Co–As"}, {"frequency_cm-1": 309, "symmetry": "E (⊥ c)", "relative_intensity": 21, "raman_active": true, "kinetic_energy": "Co 58%, As 22%, V 20%", "motion": "stretches Co–As"}, {"frequency_cm-1": 311, "symmetry": "B (∥ c)", "relative_intensity": 86, "raman_active": true, "kinetic_energy": "Co 60%, V 25%, As 15%", "motion": "stretches Co–As"}, {"frequency_cm-1": 321, "symmetry": "E (⊥ c)", "relative_intensity": 100, "raman_active": true, "kinetic_energy": "V 43%, Co 33%, As 23%", "motion": "stretches Co–As"}, {"frequency_cm-1": 324, "symmetry": "A", "relative_intensity": null, "raman_active": true, "kinetic_energy": "V 43%, As 33%, Co 23%", "motion": "stretches Co–As"}, {"frequency_cm-1": 331, "symmetry": "B (∥ c)", "relative_intensity": 25, "raman_active": true, "kinetic_energy": "V 52%, Co 29%, As 19%"}, {"frequency_cm-1": 335, "symmetry": "A", "relative_intensity": null, "raman_active": true, "kinetic_energy": "V 42%, Co 38%, As 21%", "motion": "stretches Co–As"}, {"frequency_cm-1": 340, "symmetry": "E (⊥ c)", "relative_intensity": 44, "raman_active": true, "kinetic_energy": "V 46%, Co 36%, As 18%"}]}, "ground_state": {"method": "r²SCAN", "program": "dft", "energy_above_hull_meV_per_atom": 0, "magnetic_order": "none"}, "notes_on_the_results": {"notes": ["The second strongest line, at 311 cm⁻¹, is 86% as strong as the strongest, so a small error could make them change places.", "The Born charges, as means over directions and each element's atoms, are 4.08 for V, −5.32 for Co and 2.06 for As. A line's dipole needn't follow from the mean Born charges, since their principal values run from −6.18 to −4.05 for Co and from 1.58 to 2.39 for As.", "The remaining notes are on the crystal's structure and ground state.", "At its size, the gap in r²SCAN is typically 20 to 40% too narrow, by our tests, and can be under half the real one."]}, "run_times": {"this_property": ["r²SCAN DFPT Γ-point phonons, permittivity and Born charges with their ground state (14 atoms, 108 k-points, further k-points of its own for the field's response): 2.3 min on 16 vCPUs (Intel Xeon)."]}}